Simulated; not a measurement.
{"series": "Permittivity and gap: rutile TiO₂ with n times 1 In for Ti and 1 V for Ti, in the lowest arrangement found, stress-free", "what_changes": "the share", "about": "These values are gathered from the members' own records, and the series may have further members that aren't given here. A pair of members is compared in the methods that have both. The methods disagree on it if two put it in opposite orders, each by more than any stated margin, and it's otherwise too close to tell if one is within that margin. Signs are counted likewise. A percentage is null where the mean size is within the margin. Agreement between methods doesn't show that they're right.", "quantities": [{"quantity": "1000 over the mean static permittivity", "methods_and_checks": [{"for": ["n = 0"], "about": "DFT in VASP at 0 K, in small ordered cells, from structures that the learned potential PET-MAD proposed. Each functional has its own relaxations. A ferroelectric cell's permittivity is that of one frozen domain. So a dopant or strain that makes it more polar can lower it here, and yet raise it at room temperature, by bringing the Curie point nearer. No such permittivity has a check against measurements. Of the checks against measurements that bear on such cells, r²SCAN+rVV10 passed 1 and missed 2, as the members' records say. Undoped rutile TiO₂ is much too soft here. Its permittivity in r²SCAN+rVV10 is about 270 along a and 440 along c, against a measured 90 and 167 at room temperature, and 115 and 251 at 4 K (Samara and Peercy). So it probably turns polar too readily with strain or dopants. In PBEsol even the stress-free crystal distorts, by its vibration at (½, ½, ¼), which the real one doesn't."}, {"for": ["n = 1 in 16 formula units, Ti₁₄InVO₃₂", "n = 1 in 8 formula units, Ti₆InVO₁₆"], "about": "DFT in VASP at 0 K, in small ordered cells, from structures that the learned potential PET-MAD proposed. Each functional has its own relaxations. A ferroelectric cell's permittivity is that of one frozen domain. So a dopant or strain that makes it more polar can lower it here, and yet raise it at room temperature, by bringing the Curie point nearer. No such permittivity has a check against measurements. Of the checks against measurements that bear on such cells, r²SCAN+rVV10 passed 1 and missed 3, as the members' records say. It missed the check of changes with doping and alloying. A doped cell is one arrangement in one shape of cell, either of which can decide the sign of a change. Undoped rutile TiO₂ is much too soft here. Its permittivity in r²SCAN+rVV10 is about 270 along a and 440 along c, against a measured 90 and 167 at room temperature, and 115 and 251 at 4 K (Samara and Peercy). So it probably turns polar too readily with strain or dopants. In PBEsol even the stress-free crystal distorts, by its vibration at (½, ½, ¼), which the real one doesn't."}], "members": [{"member": "n = 0", "note": "Its own record lists a doubt.", "r²SCAN+rVV10": 3.1, "PBEsol": 2.1, "LDA": 4.1}, {"member": "n = 1 in 16 formula units, Ti₁₄InVO₃₂", "note": "By formal charges, its ions' shifts give a polarisation in µC/cm² of 13.7 in r²SCAN+rVV10, 17.6 in PBEsol and 12.3 in the LDA. Its own record lists a doubt.", "r²SCAN+rVV10": 5.5, "PBEsol": 5.6, "LDA": 6.5}, {"member": "n = 1 in 8 formula units, Ti₆InVO₁₆", "note": "By formal charges, its ions' shifts give a polarisation in µC/cm² of 16.4 in r²SCAN+rVV10, 16.4 in PBEsol and 15.4 in the LDA. Its own record lists a doubt.", "r²SCAN+rVV10": 16.5, "PBEsol": 15.8, "LDA": 16.3}], "agreement": {"margin": 0.4, "all methods": {"on_each_member's_sign": {"agree": 3, "disagree": 0}, "on_each_pair's_order": {"agree": 3, "disagree": 0}}, "PBEsol against r²SCAN+rVV10": {"on_each_member's_sign": {"agree": 3, "disagree": 0}, "on_each_pair's_order": {"agree": 3, "disagree": 0}, "mean_difference": -0.533, "mean_absolute_difference_as_percent_of_the_mean_size": 7.2, "mean_absolute_difference_in_changes_between_members_as_percent_of_their_mean_size": 8.2}, "LDA against r²SCAN+rVV10": {"on_each_member's_sign": {"agree": 3, "disagree": 0}, "on_each_pair's_order": {"agree": 3, "disagree": 0}, "mean_difference": 0.6, "mean_absolute_difference_as_percent_of_the_mean_size": 8.8, "mean_absolute_difference_in_changes_between_members_as_percent_of_their_mean_size": 9.0}}}, {"quantity": "the permittivity between fields of ±1 MV/cm along the most polarisable axis", "methods_and_checks": [{"for": ["n = 0"], "about": "DFT in VASP at 0 K, in small ordered cells, from structures that the learned potential PET-MAD proposed. Each functional has its own relaxations. Of the checks against measurements that bear on such cells, r²SCAN+rVV10 passed none and missed 1, as the members' records say."}, {"for": ["n = 1 in 16 formula units, Ti₁₄InVO₃₂", "n = 1 in 8 formula units, Ti₆InVO₁₆"], "about": "DFT in VASP at 0 K, in small ordered cells, from structures that the learned potential PET-MAD proposed. Each functional has its own relaxations. Of the checks against measurements that bear on such cells, r²SCAN+rVV10 passed none and missed 1, as the members' records say. A doped cell is one arrangement in one shape of cell, either of which can decide the sign of a change."}], "members": [{"member": "n = 0", "note": "Its own record lists a doubt.", "r²SCAN+rVV10": 304.0, "PBEsol": 415.0, "LDA": 272.0}, {"member": "n = 1 in 16 formula units, Ti₁₄InVO₃₂", "note": "The field switches it in PBEsol. Its own record lists a doubt.", "r²SCAN+rVV10": 202.0, "PBEsol": 253.0, "LDA": 182.0}, {"member": "n = 1 in 8 formula units, Ti₆InVO₁₆", "note": "Its own record lists a doubt.", "r²SCAN+rVV10": 66.0, "PBEsol": 70.7, "LDA": 68.1}], "agreement": {"margin": 8.2, "all methods": {"on_each_member's_sign": {"agree": 3, "disagree": 0}, "on_each_pair's_order": {"agree": 3, "disagree": 0}}, "PBEsol against r²SCAN+rVV10": {"on_each_member's_sign": {"agree": 3, "disagree": 0}, "on_each_pair's_order": {"agree": 3, "disagree": 0}, "mean_difference": 55.6, "mean_absolute_difference_as_percent_of_the_mean_size": 29.1, "mean_absolute_difference_in_changes_between_members_as_percent_of_their_mean_size": 44.7}, "LDA against r²SCAN+rVV10": {"on_each_member's_sign": {"agree": 3, "disagree": 0}, "on_each_pair's_order": {"agree": 3, "disagree": 0}, "mean_difference": -16.6, "mean_absolute_difference_as_percent_of_the_mean_size": 9.5, "mean_absolute_difference_in_changes_between_members_as_percent_of_their_mean_size": 14.3}}}, {"quantity": "the gap, in eV", "methods_and_checks": [{"for": ["n = 0"], "about": "DFT in VASP at 0 K, in small ordered cells, from structures that the learned potential PET-MAD proposed. Each functional has its own relaxations, but for the hybrids and any G₀W₀, which are on the r²SCAN+rVV10 structures. Of the checks against measurements that bear on such cells, HSE06 passed 1 and missed none, as the members' records say."}, {"for": ["n = 1 in 16 formula units, Ti₁₄InVO₃₂", "n = 1 in 8 formula units, Ti₆InVO₁₆"], "about": "DFT in VASP at 0 K, in small ordered cells, from structures that the learned potential PET-MAD proposed. Each functional has its own relaxations, but for the hybrids and any G₀W₀, which are on the r²SCAN+rVV10 structures. Of the checks against measurements that bear on such cells, HSE06 passed 1 and missed none, as the members' records say. A doped cell is one arrangement in one shape of cell, either of which can decide the sign of a change."}], "members": [{"member": "n = 0", "note": "Its own record lists a doubt.", "r²SCAN+rVV10": 2.21, "PBEsol": 1.87, "LDA": 1.84, "HSE06": 3.4, "dielectric-dependent hybrid": 3.0, "G₀W₀": 3.56}, {"member": "n = 1 in 16 formula units, Ti₁₄InVO₃₂", "note": "Its own record lists a doubt.", "r²SCAN+rVV10": 1.92, "PBEsol": 1.7, "LDA": 1.58, "HSE06": 3.06, "dielectric-dependent hybrid": 2.79}, {"member": "n = 1 in 8 formula units, Ti₆InVO₁₆", "note": "Its own record lists a doubt.", "r²SCAN+rVV10": 2.0, "PBEsol": 1.72, "LDA": 1.62, "HSE06": 3.15, "dielectric-dependent hybrid": 2.96}], "agreement": {"margin": 0.02, "all methods": {"on_each_member's_sign": {"agree": 3, "disagree": 0}, "on_each_pair's_order": {"agree": 2, "disagree": 0, "too_close_to_tell": 1}}, "PBEsol against r²SCAN+rVV10": {"on_each_member's_sign": {"agree": 3, "disagree": 0}, "on_each_pair's_order": {"agree": 2, "disagree": 0, "too_close_to_tell": 1}, "mean_difference": -0.28, "mean_absolute_difference_as_percent_of_the_mean_size": 13.7, "mean_absolute_difference_in_changes_between_members_as_percent_of_their_mean_size": 41.4}, "LDA against r²SCAN+rVV10": {"on_each_member's_sign": {"agree": 3, "disagree": 0}, "on_each_pair's_order": {"agree": 3, "disagree": 0}, "mean_difference": -0.363, "mean_absolute_difference_as_percent_of_the_mean_size": 17.8, "mean_absolute_difference_in_changes_between_members_as_percent_of_their_mean_size": 13.8}, "HSE06 against r²SCAN+rVV10": {"on_each_member's_sign": {"agree": 3, "disagree": 0}, "on_each_pair's_order": {"agree": 3, "disagree": 0}, "mean_difference": 1.16, "mean_absolute_difference_as_percent_of_the_mean_size": 56.8, "mean_absolute_difference_in_changes_between_members_as_percent_of_their_mean_size": 17.2}, "dielectric-dependent hybrid against r²SCAN+rVV10": {"on_each_member's_sign": {"agree": 3, "disagree": 0}, "on_each_pair's_order": {"agree": 3, "disagree": 0}, "mean_difference": 0.873, "mean_absolute_difference_as_percent_of_the_mean_size": 42.7, "mean_absolute_difference_in_changes_between_members_as_percent_of_their_mean_size": 58.6}}}]}